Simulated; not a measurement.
{"formula": "LaCuOS", "space_group": "P4/nmm", "property": "relaxed structure and ground state", "method": {"name": "r²SCAN+D3", "program": "dft", "in_general": "The crystal is relaxed with density functional theory in a plane-wave PAW code, using r²SCAN+D3, with spin. That is r²SCAN, a meta-GGA functional, with the D3(BJ) correction for dispersion forces. DFT starts from a learned potential's guess (PET-MAD or PET-OMat) where that lies near the starting structure, and from the starting structure too where the guess goes far. A few collinear magnetic orders are tried wherever a moment survives, and the relaxation keeps the starting symmetry unless such an order lowers it. All this is at 0 K, for perfectly ordered crystals, without zero-point energy, spin–orbit coupling or a Hubbard U. D3 adds an attraction between pairs of atoms, whose strength goes by their elements and their numbers of neighbours. It is used with Becke–Johnson damping and without its three-body term. D4 has one, but its pair terms differ too, since they depend on charges and have other fitted numbers. In the binding between layers, chains or molecules, that difference outweighed the triples in about half of 38 crystals that we compared. For some elements the pairs' strength can change abruptly with the number of neighbours, which put steps of up to 75 meV per atom in the energies of their measured crystals as we scaled the cells. Such steps turned up with Cr, Mn, Fe, Co, Ni, Ge, Mo, Tc, Ru, Pd, In, Sn, W, Re, Tl and Pb, though seldom with some of them."}, "structure": {"origin_choice": 2, "cell": {"a": 3.961, "c": 8.459}, "sites": [["La", "2c", 0.25, 0.25, 0.3501], ["Cu", "2a", 0.75, 0.25, 0], ["O", "2b", 0.75, 0.25, 0.5], ["S", "2c", 0.25, 0.25, 0.8411]], "relaxed_in": "r²SCAN+D3", "starting_structure": "a measured one from the Crystallography Open Database", "before_relaxation": {"space_group": "P4/nmm", "origin_choice": 2, "cell": {"a": 3.996, "c": 8.517}, "sites": [["La", "2c", 0.25, 0.25, 0.3522], ["Cu", "2a", 0.75, 0.25, 0], ["O", "2b", 0.75, 0.25, 0.5], ["S", "2c", 0.25, 0.25, 0.839]]}}, "values": {"volume_Å3_per_atom": 16.59, "density_g_per_cm3": 6.27, "formation_energy_eV_per_atom": -2.291, "band_gap_eV": 1.92, "least_direct_gap_eV": 1.92, "magnetic_order": "none"}, "measured": ["Measured at an unlisted temperature: a = 3.996 Å and c = 8.517 Å (Ueda and Hosono, Thin Solid Films 411, 115, 2002; COD 1532334). The relaxed volume is 2.4% smaller. In the measured cell, the relaxed fractional coordinates put every atom within 0.02 Å of its measured place."], "notes_on_the_results": {"notes": ["Relaxed LaCuOS: space group P4/nmm, 8 atoms in the primitive cell, 16.59 Å³ per atom, 6.27 g/cm³", "Neighbours: La has 4 O at 2.35 Å and 4 S at 3.23 Å. Cu has 4 S at 2.39 Å and 4 Cu at 2.80 Å [CuS₄ tetrahedron]. O has 4 La at 2.35 Å. S has 4 Cu at 2.39 Å and 4 La at 3.23 Å. The shortest La–Cu distance is 3.56 Å and La–La 3.78 Å.", "Formation energy: −2.291 eV per atom, from double hcp La (space group P6_3/mmc), fcc Cu (space group Fm-3m), O₂ molecules and orthorhombic S₈ (space group Fddd).", "Magnetism: no moments survive from a start with parallel spins.", "Band gap (r²SCAN+D3): 1.92 eV, direct, at Γ."]}, "run_times": {"this_calculation": ["r²SCAN+D3 single point, 2 runs (8 atoms): 7 s (64 k-points, spin-polarised) and 7 s (294 k-points) on 4 vCPUs (Intel Xeon).", "r²SCAN+D3 relaxation (8 atoms, 64 k-points, 6 steps): 10 s on 4 vCPUs (Intel Xeon).", "r²SCAN+D3 single point with band energies, 2 runs (8 atoms, 64 k-points): 6 s (bands at 3 k-points) and 11 s (bands at 63 k-points) on 4 vCPUs (Intel Xeon).", "s-dftd3, D3 dispersion energies at several volumes (8 atoms): 1 s on 4 vCPUs (AMD EPYC).", "Together these used 2.8 vCPU-minutes."]}}